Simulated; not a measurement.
{"formula": "C18H24F12N8NiP2", "space_group": "P-1", "property": "refractive index and optical absorption", "method": {"name": "r²SCAN+rVV10 by independent particles, moved to HSE06's gap, without excitons, local fields, phonons or spin–orbit coupling", "program": "dft"}, "notes": ["The onsets rest on HSE06's gap, which is too narrow in such crystals, and leave out excitons, which lower a real edge and so take back much of that error, or reverse it. In our two tests, that gap lay 0.3 and 0.4 eV above the measured edge of absorption.", "Coordinates of k are in the reciprocal axes of the conventional cell.", "The remaining notes are on the crystal's structure and ground state.", "In a crystal of molecules, the gap in r²SCAN+rVV10 was typically 35 to 45% narrower than by G₀W₀ in our tests."], "caution": "Some of these results are doubtful; see the notes after them.", "values": {"refractive_index_at_long_wavelengths": 1.62, "electronic_permittivity": 2.64, "refractive_index_at_589_nm": 1.65, "refractive_index_at_589_nm_by_polarisation": {"at 42° from a": 1.54, "at 31° from b": 1.69, "at 15° from c": 1.72}, "birefringence_at_long_wavelengths": 0.162, "birefringence_at_589_nm": 0.176, "abbe_number": 33, "onset_of_direct_absorption_at_1_per_μm_eV": 4.28, "onset_above_band_gap_eV": 0.0, "onset_of_direct_absorption_at_10_per_μm_eV": 4.49, "direct_absorption_at_589_nm_per_μm": 0, "efficiency_of_an_ideal_solar_cell_0.5_μm_thick_by_direct_absorption_percent": 0.0}, "structure": {"cell": {"a": 7.268, "b": 9.594, "c": 10.324, "alpha": 64.58, "beta": 69.71, "gamma": 75.93}, "sites": [["Ni", "1a", 0, 0, 0], ["C", "2i", 0.0567, 0.8148, 0.1539], ["C", "2i", 0.0582, 0.9541, 0.3049], ["C", "2i", 0.0927, 0.6011, 0.0653], ["C", "2i", 0.1223, 0.6644, 0.3757], ["C", "2i", 0.1338, 0.5701, 0.3055], ["C", "2i", 0.1772, 0.0859, 0.0332], ["C", "2i", 0.3198, 0.1381, 0.1685], ["C", "2i", 0.3782, 0.2374, 0.7789], ["C", "2i", 0.4078, 0.214, 0.0219], ["P", "2i", 0.4003, 0.7307, 0.6385], ["N", "2i", 0.0754, 0.8127, 0.2811], ["N", "2i", 0.0945, 0.6636, 0.1706], ["N", "2i", 0.1803, 0.0607, 0.1723], ["N", "2i", 0.3198, 0.18, 0.9412], ["H", "2i", 0.0454, 0.4484, 0.8984], ["H", "2i", 0.0951, 0.9951, 0.6752], ["H", "2i", 0.1132, 0.9272, 0.3994], ["H", "2i", 0.1107, 0.6925, 0.9552], ["H", "2i", 0.1489, 0.6407, 0.4799], ["H", "2i", 0.1742, 0.447, 0.3364], ["H", "2i", 0.2152, 0.5098, 0.0617], ["H", "2i", 0.3008, 0.3517, 0.7313], ["H", "2i", 0.349, 0.1553, 0.7434], ["H", "2i", 0.3457, 0.1304, 0.2679], ["H", "2i", 0.4648, 0.7511, 0.2616], ["H", "2i", 0.4748, 0.7127, 0.032], ["F", "2i", 0.1695, 0.7, 0.6934], ["F", "2i", 0.3439, 0.839, 0.7348], ["F", "2i", 0.3572, 0.8816, 0.4961], ["F", "2i", 0.3715, 0.2358, 0.4173], ["F", "2i", 0.4406, 0.5814, 0.7825], ["F", "2i", 0.4548, 0.6226, 0.5445]], "relaxed_in": "r²SCAN+rVV10", "starting_structure": "a measured one from the Crystallography Open Database"}, "ground_state": {"method": "r²SCAN+rVV10", "program": "dft", "energy_above_hull_meV_per_atom": 205, "magnetic_order": "none"}, "notes_on_the_results": {"notes": ["The shift to HSE06's gap, of 1.37 eV, is probably set by d or f levels. It would then be false for the other transitions, and this spectrum far from the real one.", "Every transition is moved up by 1.37 eV, which makes the least direct gap 4.28 eV, as in HSE06. That is also its band gap.", "The transition across r²SCAN+rVV10's least direct gap, at the zone-boundary point k = (0.5, 0.5, 0), is weak: its Kane energy 2|p|²/m is 0.12 eV, as a mean over polarisations. The first transition at that point whose mean Kane energy is 1 eV or more lies 2.28 eV higher.", "Some polarisation reaches 1 per μm at 4.28 eV, and at 4.52 eV all of them do, a spread of 0.24 eV. The first polarisation lies at 41° from a and the last at 8° from a, 35° apart.", "Up to 11 eV, the mean ε₂, smoothed by 0.1 eV, has peaks of 1.9 at 4.7 eV, 2.0 at 6.5 eV, 1.7 at 7.3 eV and 3.5 at 8.4 eV.", "If this gap lies between the filled and the empty d levels of Ni, HSE06 may overstate it, since in pyrite it sets such levels over 1 eV farther apart than GW does (Zhang and Jiang, 2021, Front. Chem. 9, 747972). The onsets would then be too high, and the index too low.", "The remaining notes are on the crystal's structure and ground state.", "Its volume ends 6% smaller than in the measured structure from which it began. The calculation leaves out thermal and zero-point expansion."], "on_the_method": {"known_error": "In our test on pyrite, in which so large a shift was set by d levels, this method put the edge of absorption over 1 eV too high."}}, "run_times": {"this_property": ["HSE06 single point with band energies (65 atoms, 18 k-points, bands at 6 k-points): 47 s on 32 vCPUs (Intel Xeon).", "r²SCAN+rVV10 single point with independent-particle optics (65 atoms, 36 k-points, 280 bands, k·p interpolation between the k-points): 1.7 min on 16 vCPUs (Intel Xeon).", "r²SCAN+rVV10 single point with independent-particle optics (65 atoms, 36 k-points, 1 k-point for the optics, 95 empty bands): 57 s on 16 vCPUs (Intel Xeon).", "Together these used 67 vCPU-minutes."]}}